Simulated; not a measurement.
{"formula": "CH3KO4S", "space_group": "P2_1/c", "property": "lattice thermal conductivity", "of": {"temperature_K": 600}, "method": {"name": "the phonons' Boltzmann equation with three-phonon, four-phonon and isotope scattering, and wave-like tunnelling between branches, on forces from r²SCAN+rVV10", "program": "The DFT code, phono3py 4.13 and FourPhonon 1.3, with our own scripts for the force constants", "known_error": "In our tests near 300 K, some in PBEsol, crystals that were too anharmonic for this method or had imaginary modes came out at 0.3 to 4 times the measured value."}, "notes": ["An element's sites are numbered in the order in which the structure lists them.", "Wavevectors q are in the reciprocal axes of the conventional cell.", "The remaining notes are on the crystal's structure and ground state.", "The gap in r²SCAN+rVV10 is typically 20 to 30% too narrow, by our tests."], "caution": "Some of these results are doubtful; see the notes after them.", "structure": {"cell": {"a": 9.024, "b": 6.864, "c": 7.281, "beta": 92.8}, "sites": [["K", "4e", 0.1349, 0.0899, 0.1657], ["H", "4e", 0.4233, 0.5466, 0.3843], ["H", "4e", 0.4738, 0.1131, 0.3108], ["H", "4e", 0.5009, 0.2148, 0.6306], ["C", "4e", 0.4504, 0.6644, 0.2911], ["O", "4e", 0.0795, 0.6939, 0.0519], ["O", "4e", 0.1579, 0.0315, 0.7966], ["O", "4e", 0.2722, 0.0518, 0.5049], ["O", "4e", 0.3165, 0.7379, 0.2001], ["S", "4e", 0.1982, 0.5744, 0.1325]], "relaxed_in": "r²SCAN+rVV10", "starting_structure": "a measured one from the Crystallography Open Database"}, "values": {"conductivity_W_per_m_K": null}, "ground_state": {"method": "r²SCAN+rVV10", "program": "dft", "energy_above_hull_meV_per_atom": 143, "magnetic_order": "none"}, "notes_on_the_results": {"notes": ["The conductivity isn't settled, since at 600 K the calculated widths of its phonons are on average 60.5% of their frequencies, counting none as over 100%, and we trust this perturbation theory only up to 8%. Without four-phonon scattering, whose calculated rates are unsure once they are so high, the mean width would be 10.8%. The fitted force constants give no imaginary phonon.", "The mesh of phonons is too coarse for it. Much of the heat would pass by tunnelling between modes, which this method overestimates in a crystal of weakly bound layers, chains or molecules. The solution itself came to 2.78 W/(m K), as a mean over directions. That and the figures below may be far off, and count as no values. In our tests, crystals that were too anharmonic mostly came out at 0.4 to 0.9 times their measured conductivities, but CuI at 4 times. The force constants were fitted to the forces in 70 randomly displaced supercells, with Born charges found by perturbation theory with r²SCAN.", "By direction, the solution came to 2.30 W/(m K) along a, 3.02 along b and 3.09 along c, and its principal values are 1.80, 3.02 and 3.51. The lowest lies 30° from the normal to b and c. The lowest isn't settled, since much of it is tunnelling between modes, which this method overestimates across weakly bound layers or chains.", "The heat capacity is 2.64 MJ/(m³ K). In displacements as large as classical thermal motion's, the cubic forces are 20% of the harmonic ones. The strongest bonds set that figure, which says little of a loosely held atom. Over all the modes, most of which carry little heat, the phonons' widths are on average 60.5% of their frequencies, and would be 10.8% without four-phonon scattering. Four-phonon collisions make 68% of the scattering of those that carry the heat.", "Half of the heat is carried by phonons below 40 cm⁻¹, and nine tenths below 748, in a spectrum that reaches 3159 and whose widest gap runs from 1502 to 3030. Half is carried by free paths of over 0.67 nm, in modes that hold 0.40% of the heat capacity. Half is carried by phonons that are faster than 2.0 km/s, and half by those that live longer than 0.31 ps. These medians follow whichever modes still carry the heat, so more scattering can raise them.", "By frequency, in steps of 200 cm⁻¹ from zero, the shares of the heat are 83, 0, 5, 4, 0, 2 and 6%. By branch, counted from the lowest at each wavevector, the first 6 carry 31, 22, 19, 2, 1 and 1%, and the other 114 together 25%.", "These are the 8 modes with the largest shares of the heat on this mesh of 125 wavevectors, each with its number of equivalent wavevectors, its frequency, speed and lifetime, and their joint share: branch 1 at q = (0, 0, 1/5), ×2, 20 cm⁻¹, 2.2 km/s, 1.7 ps, 6.5%; branch 1 at q = (1/5, 0, −1/5), ×2, 23 cm⁻¹, 1.9 km/s, 2.4 ps, 5.7%; branch 3 at q = (1/5, 0, −1/5), ×2, 45 cm⁻¹, 3.2 km/s, 0.61 ps, 4.2%; branch 3 at q = (1/5, 1/5, 0), ×4, 47 cm⁻¹, 3.2 km/s, 0.28 ps, 3.8%; branch 3 at q = (0, 0, 1/5), ×2, 41 cm⁻¹, 4.2 km/s, 0.27 ps, 3.8%; branch 2 at q = (1/5, 0, 0), ×2, 17 cm⁻¹, 2.6 km/s, 0.92 ps, 3.8%; branch 2 at q = (1/5, 0, −1/5), ×2, 25 cm⁻¹, 2.2 km/s, 1.1 ps, 3.7%; branch 2 at q = (0, 0, 1/5), ×2, 22 cm⁻¹, 2.2 km/s, 0.89 ps, 3.4%. The modes nearest Γ also stand for the longer waves that the mesh misses, so their shares, and those of the lowest frequencies, depend on the mesh. The four-phonon rates are sampled at random, so the lifetime and share of a mode that is scattered mostly that way can be far off.", "It would be 7% higher without four-phonon scattering, the same with one isotope of each element, and the same by relaxation times. Tunnelling between modes gives 99% of it, or 2.7 W/(m K), which is left out of the shares of the heat above. In grains of 100 nm, whose walls scatter every phonon, it is 2.78 W/(m K), or 100% as much. That includes 2.7 W/(m K) of tunnelling, which was calculated again with the walls' scattering added to the modes' widths. Of the heat in those grains, tunnelling aside, half is carried below 41 cm⁻¹ and nine tenths below 748, and the lowest three branches carry 71%. Tunnelling isn't calculated again for the mean values without four-phonon scattering and with one isotope of each element, but is held at 2.7 W/(m K).", "By the fitted force constants, the lowest optical mode at Γ is 54 cm⁻¹, with 45% of its kinetic energy on O (15% on O2 and 11% on O4), 24% on C, 12% on K and 11% on S; and the lowest mode of the waves that double the cell, at q = (1/2, 0, 0), is 31 cm⁻¹, moving the atoms mostly along b, with 43% of its kinetic energy on O (16% on O1 and 13% on O2), 35% on K and 21% on S. Under 40 cm⁻¹ the fit can be off by tens of cm⁻¹, and can hide a weak instability. A mode can be low because its atoms are heavy, so these shares needn't show which atom is held most loosely.", "At 600 K its phonons are strongly damped. Heat then also shifts their frequencies, which is left out, and can change the value by a third or more. The widths and the four-phonon share may be too high, and the conductivity too low, since the crystal has stiff bonds, with phonons up to 3159 cm⁻¹, and where such bonds swing, as in a molecular ion, this method can overstate four-phonon scattering. Hydrogen's zero-point motion is large, and its effect on the force constants is left out. In our test, r²SCAN gave LiH 1.5 times its measured conductivity, and NaH 3 times a pressed pellet's.", "A separate calculation of its harmonic spectrum, by frozen waves, found no imaginary mode at its own wavevectors."]}, "run_times": {"this_property": ["Drawing of randomly displaced supercells: 5 s on 4 vCPUs (Intel Xeon).", "r²SCAN+rVV10 single point, 74 runs: from 5 s (120 atoms, 4 k-points) to 58 s (200 atoms, 4 k-points) on 16 vCPUs, summing to 20 min.", "r²SCAN DFPT permittivity and Born charges with their ground state (40 atoms, 24 k-points, further k-points of its own for the field's response): 11 s on 16 vCPUs (AMD EPYC).", "phono3py and FourPhonon, phonon Boltzmann transport with three-phonon scattering and randomly sampled four-phonon processes, after a fit of force constants to given forces (40 atoms, 125 three-phonon q-points): 14 min on 16 vCPUs (AMD EPYC).", "Together these used 9.0 vCPU-hours."]}}